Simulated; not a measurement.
{"formula": "La2YRu", "space_group": "Cmcm", "property": "Mössbauer parameters", "of": {"nucleus": "99Ru"}, "method": {"name": "r²SCAN", "program": "dft", "known_error": "In our tests its isomer shifts missed 11 measured ones by 0.06 mm/s on average, of a range of 1.9."}, "notes": ["The parameters are for atoms at rest. Velocities are for the γ ray of 89.4 keV. The coupling is eQVzz, for the excited level's tabulated quadrupole moment Q of +231 mb (Stone, IAEA, INDC(NDS)-0833, 2021).", "The isomer shift is against Ru metal, from the density at the nucleus by a straight line that is fitted to the measured shifts of 11 sites. Four of those are complex ions, which we calculated in salts of our own choice. We haven't compared this nucleus's calculated couplings with measured ones."], "values": {"sites": {"Ru": {"isomer_shift_mm_per_s": 0.2, "quadrupole_coupling_mm_per_s": -0.35, "Vzz_1e21_V_per_m2": -4.52, "asymmetry": 0.54, "Vzz_axis": "along c"}}}, "structure": {"cell": {"a": 4.081, "b": 12.197, "c": 9.513}, "sites": [["La", "8f", 0, 0.1405, 0.0725], ["Y", "4c", 0, 0.4153, 0.25], ["Ru", "4c", 0, 0.7563, 0.25]], "relaxed_in": "r²SCAN", "starting_structure": "a calculated one from the Alexandria database"}, "ground_state": {"method": "r²SCAN", "program": "dft", "energy_above_hull_meV_per_atom": 89, "magnetic_order": "none"}, "notes_on_the_results": {"notes": ["By Löwdin's projections, Ru's d orbitals hold 7.52 electrons, and dxy + dx²−y² − (dxz + dyz)/2 − dz² is +0.01, with z along the axis of Vzz. These counts move charge from anions to cations, so they compare only between sites with like neighbours, and to about 0.03 electron. A positive imbalance makes Vzz more positive, but uneven p orbitals, which aren't counted, often outweigh it."]}, "run_times": {"this_property": ["r²SCAN single point with electric field gradients, 2 runs (8 atoms): 30 s (1,800 k-points) and 34 s (800 k-points) on 16 vCPUs (Intel Xeon).", "r²SCAN single point (8 atoms, 384 k-points): 20 s on 4 vCPUs (AMD EPYC).", "Together these used 18 vCPU-minutes."]}}